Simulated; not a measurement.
{"formula": "MgC2S2O6F6", "space_group": "R-3", "property": "band gap under pressure", "method": {"name": "r²SCAN+rVV10, from cells of slightly less and more volume with the shape and atoms relaxed, at 0 K", "program": "dft", "known_error": "In our tests of r²SCAN on nine mostly stiff crystals without moments, the gap's dE/d ln V was on average 1.0 eV from the measured one and its dE/dP 7 meV per GPa, though a soft crystal's error per GPa can be many times that."}, "notes": ["Its molecules, chains or layers are only weakly bound to one another, so the modulus, and any slope per GPa, is rough.", "The remaining notes are on the crystal's structure and ground state.", "The gap in r²SCAN+rVV10 is typically 20 to 30% too narrow, by our tests."], "values": {"gap_slope_with_pressure_meV_per_GPa": 102, "gap_slope_with_log_volume_eV": -1.72, "least_direct_gap_slope_with_log_volume_eV": -2.73, "hydrostatic_bulk_modulus_GPa": 16.8}, "structure": {"cell": {"a": 4.942, "c": 30.427}, "sites": [["Mg", "3a", 0, 0, 0], ["C", "6c", 0, 0, 0.2211], ["S", "6c", 0, 0, 0.2817], ["O", "18f", 0.0301, 0.4039, 0.3734], ["F", "18f", 0.0294, 0.2671, 0.2066]], "relaxed_in": "r²SCAN+rVV10", "starting_structure": "a calculated one from the Materials Cloud three-dimensional crystals database, as copied in the data set Massive Atomic Diversity"}, "ground_state": {"method": "r²SCAN+rVV10", "program": "dft", "energy_above_hull_meV_per_atom": 144, "band_gap_eV": 7.69, "magnetic_order": "none"}, "notes_on_the_results": {"notes": ["With 2% less and more volume (steps of 0.02 in ln V), and the shape and atoms relaxed, the pressure changes by +0.36 and −0.31 GPa, which is a bulk modulus of 16.8 GPa. Each 1% of volume changes a by 0.39% and c by 0.23%.", "The r²SCAN+rVV10 gap changes by +34 meV when squeezed and by −35 meV when stretched, so dE/d ln V is −1.72 eV and dE/dP is 101.9 meV per GPa.", "The least direct gap changes by +55 meV when squeezed and by −55 meV when stretched, so its dE/d ln V is −2.73 eV and its dE/dP is 161.9 meV per GPa."]}, "run_times": {"this_property": ["r²SCAN+rVV10 relaxation in a fixed cell, 7 runs (17 atoms, 242 k-points): from 8 s (2 steps) to 25 s (7 steps) on 16 vCPUs (AMD EPYC), summing to 86 s.", "r²SCAN+rVV10 single point with band energies, 3 runs (17 atoms, 49 k-points, bands at 27 k-points): 8 to 9 s each on 4 vCPUs (AMD EPYC), summing to 25 s.", "Together these used 25 vCPU-minutes."]}}